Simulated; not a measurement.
{"formula": "LaZnCl5", "space_group": "C2/c", "property": "refractive index and optical absorption", "method": {"name": "r²SCAN+rVV10 by independent particles, moved to HSE06's gap, without excitons, local fields, phonons or spin–orbit coupling", "program": "dft", "known_error": "In our tests on 54 crystals with direct gaps over 1.2 eV, it missed the refractive index measured below the gap by 3% on average, while Abbe numbers were about a quarter too high, and absorption near the edge was often only half the measured."}, "notes": ["r²SCAN+rVV10 misplaces the f levels of La, so the transitions from or to them are unreliable.", "The onsets rest on HSE06's gap, which is too narrow in such halides, and leave out excitons, which lower a real edge and so take back part of that error. In our tests on five, that gap lay from 1.5 eV under the measured edge of absorption to 0.3 above it.", "Coordinates of k are in the reciprocal axes of the conventional cell.", "The remaining notes are on the crystal's structure and ground state.", "The gap of a halide in r²SCAN+rVV10 is typically 25 to 35% too narrow, by our tests."], "caution": "Some of these results are doubtful; see the notes after them.", "structure": {"cell": {"a": 10.537, "b": 9.086, "c": 10.347, "beta": 118.62}, "sites": [["La", "4c", 0.25, 0.25, 0], ["Zn", "4e", 0, 0.1687, 0.25], ["Cl", "4e", 0, 0.6666, 0.25], ["Cl", "8f", 0.1234, 0.3201, 0.175], ["Cl", "8f", 0.155, 0.0429, 0.4536]], "relaxed_in": "r²SCAN+rVV10", "starting_structure": "a calculated one from the Alexandria database"}, "values": {"refractive_index_at_long_wavelengths": 1.7, "electronic_permittivity": 2.88, "refractive_index_at_589_nm": 1.72, "refractive_index_at_589_nm_by_polarisation": {"along b": 1.72, "at 8° from a": 1.72, "nearly perpendicular to the ab plane": 1.74}, "birefringence_at_long_wavelengths": 0.018, "birefringence_at_589_nm": 0.019, "abbe_number": 38, "onset_of_direct_absorption_at_1_per_μm_eV": 6.05, "onset_above_band_gap_eV": 0.1, "onset_of_direct_absorption_at_10_per_μm_eV": 6.14, "direct_absorption_at_589_nm_per_μm": 0, "efficiency_of_an_ideal_solar_cell_0.5_μm_thick_by_direct_absorption_percent": 0.0}, "ground_state": {"method": "r²SCAN+rVV10", "program": "dft", "energy_above_hull_meV_per_atom": 126, "magnetic_order": "none"}, "notes_on_the_results": {"notes": ["Every transition is moved up by 1.16 eV, which makes the least direct gap 6.04 eV, as in HSE06. The band gap in HSE06 is 5.95 eV, and without phonons nothing is absorbed between the two.", "The transition across r²SCAN+rVV10's least direct gap, at a point near k = (0.4, 0.09, −0.4), is weak: its Kane energy 2|p|²/m is 0.09 eV, as a mean over polarisations. That is summed over the 4 transitions within about 0.03 eV of the lowest. The first transition at that point whose mean Kane energy is 1 eV or more lies 0.91 eV higher.", "The polarisations' onsets lie close together: their spread, from where one reaches 1 per μm to where all do, is 0.03 eV.", "Up to 13 eV, the mean ε₂, smoothed by 0.1 eV, has peaks of 3.8 at 7.2 eV, 3.5 at 8.1 eV and 3.5 at 9.9 eV.", "Spin–orbit coupling, which is left out, narrows the band gap by 0.07 eV, and may move the onsets by as much."]}, "run_times": {"this_property": ["HSE06 single point with band energies (14 atoms, 12 k-points, bands at 6 k-points): 11 s on 16 vCPUs (AMD EPYC).", "r²SCAN+rVV10 single point with independent-particle optics (14 atoms, 36 k-points, 18-point k-mesh for the optics, 158 bands, k·p interpolation between the k-points): 2.9 min on 4 vCPUs (Intel Xeon).", "r²SCAN+rVV10 single point with independent-particle optics (14 atoms, 36 k-points, 1 k-point for the optics, 66 empty bands): 60 s on 4 vCPUs (Intel Xeon).", "Together these used 19 vCPU-minutes."]}}